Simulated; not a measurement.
{"formula": "Pu2NSCl2", "space_group": "Pmc2_1", "property": "effective masses", "method": {"name": "r²SCAN+rVV10 without spin–orbit coupling or phonons, as the bare bands' conductivity masses, averaged over each edge's carriers at 300 K", "program": "The DFT code and BoltzTraP2 26.3.1", "known_error": "Our tests don't cover masses that fail their checks, or that are from a gap under 0.1 eV."}, "notes": ["Carrier masses, by BoltzTraP2 on the DFT code's bands in r²SCAN+rVV10 without spin–orbit coupling, whose gap is 0.10 eV. They are averaged over the carriers in all of a band edge's valleys at 300 K, with one relaxation time. The figures in these notes are only a guide, and aren't given as values.", "Values are capped at 50 mₑ. A heavier mass is only rough, and the interpolation's noise can make it far too light.", "In reality an actinide's 5f bands are much changed by spin–orbit coupling and by correlation, which are left out, so the figures for any edge that is made of them are only a rough guide.", "The remaining notes are on the crystal's structure and ground state.", "A partly filled 5f shell has several states in r²SCAN, and a calculation can end in one that is up to 0.1 eV per atom above the lowest, with another gap and another ranking of the magnetic orders.", "r²SCAN puts the filled 5f levels of plutonium too high and the empty ones too low, so the real gap may be much wider than r²SCAN's, as it was by 1.5 to 2 eV in our tests of three dioxides.", "r²SCAN+rVV10 can choose the wrong magnetic order, or give one to a crystal that really has none."], "caution": "Some of these results are doubtful; see the notes after them.", "structure": {"cell": {"a": 3.86, "b": 9.962, "c": 7.045}, "sites": [["Pu", "2a", 0, 0.0708, 0], ["Pu", "2b", 0.5, 0.2429, 0.4047], ["N", "2a", 0, 0.1343, 0.3386], ["S", "2b", 0.5, 0.0721, 0.6999], ["Cl", "2a", 0, 0.4039, 0.5693], ["Cl", "2b", 0.5, 0.2939, 0.0286]], "relaxed_in": "r²SCAN+rVV10", "starting_structure": "a calculated one from the Alexandria database"}, "values": {"electron_mass_mₑ": null, "hole_mass_mₑ": null}, "ground_state": {"method": "r²SCAN+rVV10", "program": "dft", "energy_above_hull_meV_per_atom": 95, "magnetic_order": "ferromagnetic", "kind_of_order_is_decided_in_this_method": false}, "notes_on_the_results": {"notes": ["Electrons, whose edge lies at Γ: 0.70 mₑ along a, 9.68 along c and 910 along b, with a harmonic mean of 1.95. Within the layers the mass runs from 0.70 mₑ along a to 9.68 along c, with a harmonic mean of 1.30. Their density-of-states mass, that of one band with both spins which would hold as many carriers as all their valleys do, is 2.67 mₑ. At the edge's own wavevector, the next band of its spin lies 0.18 eV higher. Among the states within 0.1 eV of the edge, that vertical distance falls to zero. The other spin's edge lies about 0.90 eV higher.", "Holes, whose edge lies at Γ: 10.0 mₑ along a, 31.0 along c and 1100 along b, with a harmonic mean of 22.6. Within the layers the mass runs from 10.0 mₑ along a to 31.0 along c, with a harmonic mean of 15.2. Their density-of-states mass, that of one band with both spins which would hold as many carriers as all their valleys do, is 10.7 mₑ. At the edge's own wavevector, the next band of its spin lies 0.03 eV lower. Among the states within 0.1 eV of the edge, that vertical distance falls to zero. The other spin's edge lies about 1.43 eV lower.", "With a gap under 0.1 eV the masses are unsure, since a slight error in the levels could close it, or change a light mass greatly.", "The remaining notes are on the crystal's structure and ground state.", "The crystal's relaxation moved far from the starting structure.", "The ground state's moments on plutonium are the spins alone, without the orbital moments that spin–orbit coupling brings. The real moments on plutonium, and their order, may be quite different, or they may vanish.", "The magnetic order is undecided, since the lowest states are too close to rank with confidence."]}, "run_times": {"this_property": ["r²SCAN+rVV10 single point with band energies, 6 runs (12 atoms, 336 k-points, spin-polarised): from 3.6 min (bands at 139 k-points) to 7.2 min (bands at 320 k-points) on 16 vCPUs (Intel Xeon), summing to 30 min.", "BoltzTraP2, band interpolation and Boltzmann transport (12 atoms, 10 bands, 406 irreducible k-points): 17 s on 4 vCPUs (Intel Xeon).", "Together these used 8.1 vCPU-hours."]}}